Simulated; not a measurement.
{"fragment": "SiCl4", "formula": "SiCl4", "covered_by": "Br*, 8 in the cell, or 6.5 a nm²", "face": "tetragonal MoSi₂(112)", "about": "Part of a network of reactions for the thermal atomic layer deposition of MoSi2 on itself. The slab was cut from the crystal at rev-vdW-DF2's lattice (a = 3.215, c = 7.867 Å), and is 8.3 Å thick, with its lowest 57% of atoms held and Si outermost. In rev-vdW-DF2 it had the lowest surface energy of 19 endings of 9 low-index faces that aren't polar, each in its smallest cell, at chemical potentials midway between those of the film's equilibria with its two neighbouring solids. In rev-vdW-DF2's tests of this slab with Cl, CO and an adatom, a finer k-mesh than the energies' moved an energy of adsorption by up to 0.02 eV (1.8%), a wider cell (where the site was the same) by 0.03 eV (2.3%), and more held layers by 0.09 eV (7.4%), where the percentages are of those energies' mean size. Its outer atoms shift off their symmetric places, in patterns that lie within 0.02 eV a cell of one another. The film is taken to be this form of the crystal, though it may grow in another, or be amorphous.", "method": "Plane-wave PAW DFT in our DFT code. rev-vdW-DF2 made the structures and vibrations, from starts that learned potentials proposed, and r²SCAN+rVV10, optB88-vdW and RPBE are single points on those structures. optB88-vdW is close kin to rev-vdW-DF2, so their agreement shows little. RPBE has no dispersion, so it binds large fragments too weakly, to the slab and to each other. A star marks what is adsorbed. Energies are electronic, with no zero-point energy unless they say so. PET-MAD ran with D3 dispersion. The slab is Mo24Si60, with its lowest 48 atoms held, in a cell of 1.24 nm² by 30 Å, with a dipole correction. Its k-mesh is 2×2 shifted for structures and 3×3 for energies, which are extrapolated from a Gaussian smearing of 0.2 eV. Each energy had a search for lower electronic states. rev-vdW-DF2's also tested for a magnet, and the other methods have spin only where it found one. In a bond or a structure the slab's atoms are marked (s) and the layer's (l), and z is from the slab's highest atom under the layer alone. Atoms count as bonded within 1.22 times the sum of their covalent radii plus 0.1 Å, and hollows of different stacking aren't told apart. Wavenumbers are with the slab held still, so by the reduced mass the stretch of a bond to one of its atoms is too low, by up to about half where that atom is much the lighter. The layer is held still too, so the stretch of a heavy atom's bond to one of its light atoms can be several times too low. The layer's copies are spectators, and whatever the equation names is added to them. Every structure has that same count, which stay whole on the slab but are arranged anew, and its energy is taken against the layer alone, as its own search arranged it, which needn't be the lowest way. What is added can squeeze the spectators into the rest of a small cell, which can cost more than on a wide face at this coverage. Only a metal atom that is added, bare or in a complex, may bond to spectators, and not if one of its ligands is their like. Any other bond to one counts as another species, and so as another step. Whether such a layer would form, or last at a process's temperature, isn't tested here.", "the_layer_alone_in_rev-vdW-DF2": {"copies_by_their_bonds": {"Br to 1 Si": 6, "Br to 1 Mo and 1 Si": 2}, "it_rebuilds_the_face": "It moves atoms of the slab by up to about 0.9 Å."}, "known_errors": ["Against 9 binding energies of H, O and small molecules on Ru, Rh and Ir, derived from measurements, the mean absolute error was 0.33 eV (29% of the mean size) in rev-vdW-DF2, 0.49 (43%) in r²SCAN+rVV10, 0.33 (29%) in optB88-vdW and 0.29 (25%) in RPBE. In rev-vdW-DF2, all of them were too strong. RPBE's error is mostly that of NH₃ and two alkanes, which it binds too weakly or not at all. In rev-vdW-DF2, 7 differences between them of over 0.2 eV (0.61 on average) were 25% off, and 100% had the right sign. So rev-vdW-DF2 missed our pass mark (0.2 eV and 25%, with differences under 50% off and 85% right in sign). Trends between faces are barely tested. No measured case had a halogen, a precursor or a large ligand, or was on Mo or a compound.", "That check is of clean faces. Among spectators only two values were checked, water's binding among O on Ru and CO's barrier to burning among O on Rh (with 0.44 of a layer, against the measured 0.5), and the mean absolute error was 0.18 eV (20% of the mean size) in rev-vdW-DF2, 0.33 (37%) in r²SCAN+rVV10, 0.18 (21%) in optB88-vdW and 0.27 (30%) in RPBE. These are too few for a pass.", "A lower arrangement may exist. A fragment that is no step's reactant has seldom had such a start.", "Of 161 random states and tops on covered faces, a search twice as long from another seed found one lower by over 0.1 eV for 29 (18%), by 1.12 eV at most, and only a higher one for 25. It found one for 1 of the 2 that had none.", "In 14 random cases with no spin in the narrower cells, VASP's r²SCAN+rVV10 gave the saddles' heights over their two ends within 0.008 eV of this program's on average (1.0% of their mean size), and 0.04 eV at worst."], "search": "The learned potential PET-MAD relaxed 112 starts, and then 64 changes to the lowest. The starts brought the free molecule down onto the layer or into a hole in it, or took its poses from the clean face, so a lower form may lie behind a barrier. Another learned potential relaxed the lowest again. DFT relaxed 5 of the proposed structures.", "reaction": "SiCl4(g) → SiCl4*", "its_energy_eV": {"covered": {"rev-vdW-DF2": -0.37, "r²SCAN+rVV10": -0.4, "optB88-vdW": -0.52, "RPBE": 0.18, "range": "0.70 eV, 190% of their mean size (0.15 eV without RPBE)", "signs": "differ, but only by RPBE's"}, "clean": {"rev-vdW-DF2": -0.41, "r²SCAN+rVV10": -0.42, "optB88-vdW": -0.52, "RPBE": 0.23}}, "rise_from_the_clean_face_eV": {"rev-vdW-DF2": 0.04, "r²SCAN+rVV10": 0.03, "optB88-vdW": 0.0, "RPBE": -0.04, "range": "0.08 eV, of values near zero (0.04 eV without RPBE)", "signs": "differ, but only by RPBE's"}, "in_rev-vdW-DF2": {"bonded": "it lies clear of the slab", "bonded_on_the_clean_face": "no bond to the slab", "bonds_to_the_slab_Å": "none, and the nearest contact is 5.08 Å", "own_bonds_Å": {"Cl1–Si2": 2.04, "Si2–Cl3": 2.03, "Si2–Cl4": 2.04, "Si2–Cl5": 2.04}, "bader_charge_e": -0.0, "bader_charges_e": {"Cl1": -0.72, "Si2": 2.87, "Cl3": -0.71, "Cl4": -0.72, "Cl5": -0.72}, "work_function_eV": {"the_layer_alone": 5.46, "with_it": 5.41}, "wavenumbers_cm-1": "5 11 23 31 35 39 140 141 207 207 209 395 580 584 594", "to_the_nearest_spectators_Å": ["Cl5–Br(l) 3.65", "Cl1–Br(l) 3.66", "Cl4–Br(l) 3.90"], "structure_Å": "Cl1 0.00 0.00 4.67; Si2 1.66 1.06 5.20; Cl3 1.63 1.40 7.21; Cl4 1.69 2.83 4.20; Cl5 3.32 -0.03 4.73; Br(l) 2.68 0.75 1.22; Br(l) -0.56 -0.49 1.09; Br(l) -1.67 2.94 2.23"}, "doubts": ["Some of these results are doubtful; see the notes after them."], "notes_on_the_results": {"doubts": ["SiCl4*, with the layer, moves an atom of the slab by about 0.91 Å, so it doesn't simply lie on the face as that was cut."]}, "run_times": ["a search for a fragment's layers with the learned potential PET-MAD (102 atoms): 2,178 s on 16 vCPUs (AMD EPYC).", "anneals by molecular dynamics, and relaxations with a learned potential, and not DFT (92 atoms): 84 s on one shared H100.", "relaxations with a learned potential, and not DFT, 2 runs (92 to 97 atoms): 1 to 2 s each on one shared H100.", "rev-vdW-DF2 relaxation of a slab in our DFT code, 9 runs (92 to 97 atoms): 58 to 298 s each on 16 vCPUs (AMD EPYC, Intel Xeon).", "rev-vdW-DF2 single point on a slab in our DFT code, with a search for lower electronic states, 4 runs (92 to 97 atoms): 26 to 732 s each on 16 vCPUs (AMD EPYC, Intel Xeon).", "a search for a fragment's poses with the learned potential PET-MAD (89 atoms): 481 s on 16 vCPUs (AMD EPYC).", "a search for a fragment's poses among spectators with the learned potential PET-MAD (97 atoms): 553 s on 16 vCPUs (AMD EPYC).", "r²SCAN+rVV10 single point on a slab in our DFT code, with a search for lower electronic states, 2 runs (92 to 97 atoms): 147 to 183 s each on 16 vCPUs (AMD EPYC).", "optB88-vdW single point on a slab in our DFT code, with a search for lower electronic states, 2 runs (92 to 97 atoms): 64 to 99 s each on 16 vCPUs (Intel Xeon).", "RPBE single point on a slab in our DFT code, with a search for lower electronic states, 2 runs (92 to 97 atoms): 30 to 45 s each on 16 vCPUs (AMD EPYC).", "rev-vdW-DF2 force constants of an adsorbate by finite differences in our DFT code (97 atoms): 557 s on 16 vCPUs (AMD EPYC)."]}